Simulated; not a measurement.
{"formula": "Pd6CuSb", "space_group": "P4/mmm", "property": "relaxed structure and formation energy", "method": {"name": "r²SCAN", "program": "dft", "known_error": "On alloys and other crystals with few anions or none in our tests, it missed measured formation enthalpies by 0.05 eV per atom and volumes by 1.5% on average. Its competing phases and elements may have used any of our builds. Put on one zero, their energies agreed within 0.13 meV per atom in nine of ten, but about one magnetic run in fifty ended in another state."}, "notes": ["A learned potential took the relaxation's first steps, and DFT finished it. No distortion of lower symmetry was looked for, except any that an order of spins or orbitals brings, so the crystal may be unstable against one.", "The values with spin–orbit coupling rest on a further run, with no atom moved. All the others leave it out.", "The hull is built from a list of measured and predicted phases of these elements, in the same method. Most of those were relaxed by a learned potential and then loosely by DFT, which in a few left the potential's cell as it was.", "In our tests the cohesive energies of 22 transition metals missed by 0.4 eV per atom on average, and a compound carries its elements' errors in proportion.", "The states at the Fermi level are averaged over about 0.1 eV.", "A label such as Pd1 counts that element's sites, in the structure's order.", "The formation energy is relative to fcc Pd (ferromagnetic in r²SCAN, unlike the real metal; the moments lower that metal by about 10 meV per Pd atom), fcc Cu and rhombohedral Sb."], "values": {"formation_energy_eV_per_atom": -0.217, "energy_above_hull_meV_per_atom": 50, "cohesive_energy_eV_per_atom": 4.1, "band_gap_eV": 0.0, "states_at_fermi_level_per_eV_per_atom": 0.66, "unenhanced_sommerfeld_coefficient_mJ_per_K2_per_mol_of_atoms": 1.56, "density_g_per_cm3": 11.26, "volume_Å3_per_atom": 15.18, "magnetic_order": "none", "formation_energy_with_spin_orbit_eV_per_atom": -0.213, "band_gap_with_spin_orbit_eV": 0.0, "states_at_fermi_level_with_spin_orbit_per_eV_per_atom": 0.67, "dimensions_of_bonding": 3, "is_polar": false, "nearest_neighbours_Å": {"Pd–Cu": 2.71, "Pd–Pd": 2.71, "Pd–Sb": 2.79}, "neighbours": {"Pd1": "8 Pd at 2.71 Å and 4 Cu at 2.84 Å [cuboctahedron]", "Pd2": "8 Pd at 2.79 Å and 4 Sb at 2.84 Å [cuboctahedron]", "Pd3": "8 Pd (2 at 2.71, 2 at 2.79 and 4 at 2.84 Å), 2 Cu at 2.71 Å and 2 Sb at 2.79 Å [cuboctahedron]", "Cu": "12 Pd (8 at 2.71 and 4 at 2.84 Å) [cuboctahedron]", "Sb": "12 Pd (8 at 2.79 and 4 at 2.84 Å) [cuboctahedron]"}, "shortest_distances_of_other_pairs_Å": {"Cu–Sb": 3.75}, "lowest_mixture_of_other_formulas": [{"formula": "Pd5Sb", "space_group": "C2/m", "share_of_atoms": 0.75, "formation_energy_eV_per_atom": -0.315, "structure_is_by_analogy": true}, {"formula": "PdCu", "space_group": "Pm-3m", "share_of_atoms": 0.25, "formation_energy_eV_per_atom": -0.124, "structure_is_from": "the Materials Project"}], "energy_above_that_mixture_meV_per_atom": 50}, "structure": {"cell": {"a": 4.022, "c": 7.507}, "sites": [["Pd", "1a", 0, 0, 0], ["Pd", "1b", 0, 0, 0.5], ["Pd", "4i", 0, 0.5, 0.2416], ["Cu", "1c", 0.5, 0.5, 0], ["Sb", "1d", 0.5, 0.5, 0.5]], "relaxed_in": "r²SCAN", "before_relaxation": {"source": "a calculated one from the Alexandria database", "space_group": "P4/mmm", "cell": {"a": 4.024, "c": 7.752}, "sites": [["Pd", "1a", 0, 0, 0], ["Pd", "1b", 0, 0, 0.5], ["Pd", "4i", 0, 0.5, 0.2418], ["Cu", "1c", 0.5, 0.5, 0], ["Sb", "1d", 0.5, 0.5, 0.5]]}}, "notes_on_the_results": {"notes": ["Another structure of this formula, one from Alexandria in space group C2/m, lies 32 meV per atom below the crystal. That structure has a formation energy of −0.249 eV per atom and 15.2 Å³ per atom, and is listed with 8 atoms in its primitive cell. On its own mesh of k-points, that structure's gap is zero in r²SCAN.", "No lower state came from starting with parallel or opposed spins."]}, "run_times": {"relaxation_and_ground_state": ["The learned potential PET-MAD, first guess at the structure, which DFT may not use (8 atoms): 10 s on 4 vCPUs (Intel Xeon).", "r²SCAN single point, 10 runs: from 6 s (8 atoms, 294 k-points, spin-polarised, light settings) to 43 s (16 atoms, 144 k-points, spin-polarised, light settings) on 4 vCPUs, summing to 3.0 min.", "r²SCAN single point (16 atoms, 144 k-points, spin-polarised, light settings): 9 s on 16 vCPUs (AMD EPYC).", "r²SCAN relaxation (8 atoms, 294 k-points, 7 steps): 27 s on 4 vCPUs (Intel Xeon).", "r²SCAN relaxation (8 atoms, 720 k-points, 5 steps): 5 s on 16 vCPUs (AMD EPYC).", "r²SCAN single point with band energies (8 atoms, 384 k-points, bands at 160 k-points): 14 s on 4 vCPUs (AMD EPYC).", "r²SCAN single point with density of states (8 atoms, 144 k-points, 1,152-point k-mesh for the density of states): 12 s on 4 vCPUs (AMD EPYC).", "r²SCAN+SOC single point with density of states (8 atoms, 144 k-points, 1,152-point k-mesh for the density of states): 33 s on 16 vCPUs (Intel Xeon).", "Together these used 29 vCPU-minutes."]}}